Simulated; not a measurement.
{"formula": "PrAuSn", "space_group": "P6_3/mmc", "property": "optical response and colour of a metal", "method": {"name": "r²SCAN", "program": "our DFT code", "known_error": "In our tests on 21 metals, its reflectance near 633 nm missed the measured one by 4 percentage points in the median, but by 19 to 28 in copper, TiN and AuAl₂, and in an earlier test by 38 in VN."}, "notes": ["The spectrum is that of independent particles, without local fields or spin–orbit coupling. The free electrons' damping isn't calculated, but taken as 0.1 eV. The transitions between bands are smeared by 0.1 eV, and their lifetimes, which would smooth peaks and dips, are left out.", "A reflectance is a flat surface's at normal incidence, and the colour is that of its mirror reflection in daylight. They and ε are means over polarisations. The film is free-standing and has that mean ε, and the sunlight is AM1.5G. The sphere is far smaller than the wavelength, and a value for a range is a mean over photon energy. The dip is the lowest clear local minimum from 390 to 750 nm, and its place is only rough.", "r²SCAN puts the filled d bands of Au too high, so any transitions from them begin too low, in a true metal by some tenths of an eV. The 4f electrons of Pr are held in the core, so every transition from or to them is missing.", "The lowest plasmon is taken as the first energy at which ε₁ rises through zero with an ε₂ under 2, or under 5 if that zero is sharp. The strongest peak of energy loss can lie far higher. Over 8 eV ε₁ often grazes zero, so the plasmon can be many eV wide, and another zero could have counted. Its energy hasn't been tested against measurement.", "The remaining notes are on the crystal's structure and ground state.", "A real form can lie above another if it is made at high pressure or temperature. DFT can also misrank two forms, as r²SCAN puts rutile above anatase, and hcp Co above bcc.", "Pr is calculated as trivalent, with its 4f electrons held in the core, so their moment and levels are left out. Its PAW file is pslibrary's, regenerated with an added f projector that was set by agreement with VASP.", "The ground state's values with spin–orbit coupling are our DFT code's without it, plus the changes that VASP finds in r²SCAN, since our DFT code can't add it with our PAW files that hold 4f electrons in the core."], "structure": {"cell": {"a": 4.695, "c": 8.18}, "sites": [["Pr", "2a", 0, 0, 0], ["Au", "2c", "1/3", "2/3", 0.25], ["Sn", "2d", "1/3", "2/3", 0.75]], "relaxed_in": "r²SCAN", "starting_structure": "a calculated one from the Materials Project"}, "values": {"unscreened_plasma_energy_of_free_electrons_eV": 2.39, "least_unscreened_plasma_energy_over_polarisations_eV": 1.59, "polarisation_of_plasmon_and_onset": "across c", "lowest_plasmon_eV": 12.18, "interband_onset_eV": null, "reflectance_percent": {"450 nm": 37, "550 nm": 47, "633 nm": 51, "650 nm": 53}, "permittivity_at_633_nm": {"ε1": -2.5, "ε2": 15}, "dip_in_reflectance": {"wavelength_nm": 440, "reflectance_percent": 37}, "interband_ε2": {"0.5 eV": 19, "0.75 eV": 61, "1 eV": 33, "1.25 eV": 25, "1.5 eV": 28, "2 eV": 15, "3 eV": 12, "5 eV": 9.2}, "plasmonic_quality_−ε1/ε2_at_633_nm": 0.17, "colour_CIELAB": {"L*": 74, "a*": 1, "b*": 10, "C*": 10}, "sunlight_absorbed_by_an_opaque_piece_percent": 47, "daylight_through_a_10_nm_film_percent": 34, "width_of_hyperbolic_range_eV": 0.0, "absorption_of_a_small_sphere_in_water_um2_per_um3": {"400 to 700 nm": 18, "700 to 1350 nm": 5.3}, "mean_interband_ε2_from_800_to_2500_nm": 34}, "ground_state": {"method": "r²SCAN", "program": "our DFT code", "energy_above_hull_meV_per_atom": 53, "magnetic_order_without_4f_moments": "none"}, "notes_on_the_results": {"notes": ["The free electrons' plasma energy is 2.39 eV (2.7 across c and 1.6 along c). The plasmon is given for light polarised across c, where the crystal conducts best. That polarisation's ε₁ first rises through zero at 0.46 eV, but with an ε₂ of 33 that is too damped to count as a plasmon. The lowest zero that is sharp, or has little loss, is the plasmon at 12.18 eV. By axis, the lowest plasmons are: none under 8 eV (a zero at 0.46 eV is too damped) across c and 6.85 eV (a zero at 0.19 eV is too damped) along c.", "Up to 8 eV, the mean ε₂ of the transitions between bands has local peaks of 66 at 0.8 eV and 14 at 3.4 eV. For light polarised across c, the ε₂ of the transitions between bands is already over 1 at 0.3 eV, the lowest energy that is looked at, so no onset is given. A clear window, in which it stays under 1 just above the plasmon, is looked for only where the plasmon lies under 5 eV.", "At 633 nm, by axis, ε is −4.4 + 18i across c and 1.1 + 9.4i along c. Depending on the polarisation, it reflects 57% across c and 39% along c, a contrast of 19 points by the unrounded values.", "The absorption of a small sphere of it in water has no strong, clear peak between 0.5 and 5 eV, but rises to 57 μm² per μm³ by 5 eV. The sphere's plasmon needs ε₁ near −3.5 and a small ε₂.", "From 0.83 eV to 1.64 eV, ε₁ is negative for one polarisation and positive for another, and that is the widest of several such stretches. But to count as hyperbolic it has to be larger in size than ε₂ in both, and no such range is 0.05 eV wide. Within that stretch it comes nearest at 1.00 eV, where ε is 18 + 28i across c and −37 + 45i along c.", "The remaining notes are on the crystal's structure and ground state.", "The crystal lies 53 meV per atom above another structure of this formula, one built by analogy with a form of SmAuSn, in space group F-43m."]}, "run_times": {"this_property": ["Our DFT code, r²SCAN single point with independent-particle optics (6 atoms, 486 k-points, 54 empty bands, k·p interpolation between the k-points): 12 min on 4 vCPUs (AMD EPYC)."]}}